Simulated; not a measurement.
{"material": "TaRu on H-terminated diamond(111)", "family": "contacts to diamond", "design": {"semiconductor": "diamond", "face": "(111)", "contact": "TaRu", "termination": "H"}, "name": "TaRu on H-terminated diamond(111)", "semiconductor": "diamond", "semiconductor_face": "(111)", "contact": "TaRu", "contact_structure": "relaxed from COD 1523017", "contact_space_group": "P4/mmm", "spin": "none, so any magnetic order is left out", "terminating_element": "H", "segregated_element": null, "method": "Periodic cells of alternating semiconductor and contact, each with two interfaces and its own orientation of the contact, which takes the strain. The learned potential PET-MAD chose each cell's endings and arrangement. Our DFT code then relaxed all but the semiconductor's middle in r²SCAN (PAW, 480 eV). A barrier joins r²SCAN's Fermi level to the bulk's HSE06 band edges through the electrostatic potential in that middle, with spin–orbit coupling in the valence edge. It and the interface energy are means of the cell's two interfaces. The interface energy is against the bulk semiconductor and the strained contact, whose strain energy is the learned potential's, at the chemical potentials given, which are in the middle of any range that is left free, and against the pure element for any added atoms. That with no reservoir has each cell at the potentials that favour it least, of those that the two crystals allow. A relaxation has settled once its forces are under 0.12 eV/Å and the next step promises under 0.03 eV, or once they are under 0.35 eV/Å and two steps have gained under 0.03 eV.", "check_against_measurements": {"summary": "This method failed its comparison with measurements on such contacts. Against published hole barriers of 38 contacts on bare or terminated diamond, it was 0.62 eV off (root mean square), and 0.31 eV too high on average. The difference between two contacts or terminations was 0.66 eV off, which ties with the 0.67 eV of predicting none. Compounds and interface energies are unchecked. That comparison came before terminated faces were made to keep their order, and a rerun of most of those cases was no better. The calculated gap is 5.30 eV, against a measured 5.47 (as quoted by Baumann and Nemanich, Journal of Applied Physics 83, 2072, 1998). So these values are this method's, and aren't known to be a real contact's.", "properties": {}}, "notes": ["every interface is clean and at 0 K; the search lets the outer 3 to 4 Å of each crystal mix, which for a reactive metal can take up most or all of the contact, as that may be only 11 Å thick", "the search is short and can miss the lowest arrangement, and the barriers have no image lowering or band bending", "the k-mesh is shifted to leave out the zone's centre, so states at a band's very edge aren't sampled; a negative barrier means that the Fermi level lies in the band, and its size is rough", "VASP supplied the band edges' small steps from the k-mesh to the true extrema, and the spin–orbit shift", "each face has one terminating atom for each of its outer atoms, and the search favoured arrangements that keep that layer on it under the contact"], "caution": "Some of these results are doubtful; see the notes after them.", "electron_barrier_eV": 4.05, "hole_barrier_eV": 1.24, "hse06_band_gap_eV": 5.3, "interface_energy_J_per_m2": 1.22, "interface_energy_with_no_reservoir_J_per_m2": 1.42, "values_are": "means over the cells", "cells_without_a_result": 0, "barrier_standard_error_eV": 0.3, "barrier_standard_error_is": "from these cells' scatter", "chemical_potentials_against_the_elements_eV": {"C": 0.0, "Ta": -0.35, "Ru": -0.35}, "cells": [{"contact_face": "(001)", "contact_strains_percent": [1.2, -2.6], "area_angstrom2": 27.4, "formula": "C100H10Ru15Ta12", "electron_barrier_eV": 3.75, "hole_barrier_eV": 1.55, "interface_energy_J_per_m2": 1.24, "k_mesh": [6, 4, 1], "largest_force_eV_per_angstrom": 0.284, "relaxation_settled": true, "thickest_mixed_layer_angstrom": 0.0, "contact_atoms": 27, "contact_atoms_over_3.6_angstrom_from_the_semiconductors": 21, "structure_from_the_learned_potential": {"lattice_angstrom": [[0.0, 4.361, 0.0], [-6.294, -2.18, 0.0], [-1.814, -1.717, 38.766]], "species": ["Ta", "Ta", "Ta", "Ru", "Ru", "Ru", "H", "H", "H", "H", "H", "C", "C", "C", "C", "C", "C", "C", "C", "C", "C", "C", "C", "C", "C", "C", "C", "C", "C", "C", "C", "C", "C", "C", "C", "C", "C", "C", "C", "C", "C", "C", "C", "C", "C", "C", "C", "C", "C", "C", "C", "C", "C", "C", "C", "C", "C", "C", "C", "C", "C", "C", "C", "C", "C", "C", "C", "C", "C", "C", "C", "C", "C", "C", "C", "C", "C", "C", "C", "C", "C", "C", "C", "C", "C", "C", "C", "C", "C", "C", "C", "C", "C", "C", "C", "C", "C", "C", "C", "C", "C", "C", "C", "C", "C", "C", "C", "C", "C", "C", "C", "H", "H", "H", "H", "H", "Ru", "Ru", "Ru", "Ta", "Ta", "Ta", "Ru", "Ru", "Ru", "Ta", "Ta", "Ta", "Ru", "Ru", "Ru", "Ta", "Ta", "Ta", "Ru", "Ru", "Ru"], "cartesian_positions_angstrom": [[-1.556, 0.137, -15.215], [-5.74, 0.137, -15.213], [-3.651, 2.317, -15.208], [-1.54, 2.315, -13.877], [-5.757, 2.316, -13.874], [-3.642, 0.138, -13.861], [-1.241, 2.177, -11.633], [-6.293, -2.174, -11.627], [-2.508, -0.0, -11.617], [-5.029, 0.002, -11.616], [-3.769, 2.182, -11.618], [-5.028, 0.001, -10.507], [-2.514, -0.0, -10.504], [-1.258, 2.181, -10.51], [-3.769, 2.18, -10.514], [-6.284, -2.177, -10.506], [0.003, 2.907, -10.036], [-1.252, 0.727, -10.033], [-2.514, 2.906, -10.025], [-5.025, -1.454, -10.024], [-3.771, 0.729, -10.022], [-1.255, 0.728, -8.477], [-6.291, 0.73, -8.484], [-5.026, -1.452, -8.475], [-2.512, 2.914, -8.478], [-3.772, 0.73, -8.476], [-1.252, 3.635, -7.964], [-5.033, 1.454, -7.966], [0.007, 1.458, -7.969], [-2.513, 1.46, -7.966], [-3.769, -0.722, -7.963], [-1.255, 3.637, -6.422], [-5.034, 1.457, -6.424], [-2.515, 1.457, -6.424], [-3.769, -0.725, -6.422], [0.002, 1.456, -6.423], [-3.774, 2.182, -5.909], [-5.03, 0.002, -5.91], [0.002, 4.363, -5.907], [-1.257, 2.184, -5.909], [-2.511, 0.004, -5.91], [-5.033, 0.003, -4.367], [-3.773, 2.184, -4.369], [-6.291, 2.185, -4.368], [-2.514, 0.004, -4.372], [-1.257, 2.184, -4.368], [-5.031, -1.451, -3.853], [-2.515, 2.913, -3.854], [-3.772, 0.73, -3.854], [0.002, 2.912, -3.855], [-1.256, 0.73, -3.855], [-5.036, -1.454, -2.313], [-2.518, 2.907, -2.313], [-3.777, 0.727, -2.313], [0.0, 2.907, -2.313], [-1.259, 0.727, -2.313], [-3.777, -0.727, -1.799], [-1.259, 3.634, -1.799], [-2.518, 1.454, -1.799], [-5.036, 1.454, -1.799], [0.0, 1.454, -1.799], [-3.777, -0.727, -0.257], [-1.259, 3.634, -0.257], [-2.518, 1.454, -0.257], [-5.036, 1.454, -0.257], [0.0, 1.454, -0.257], [-2.518, 0.0, 0.257], [0.0, 4.361, 0.257], [-1.259, 2.18, 0.257], [-3.777, 2.18, 0.257], [-5.036, 0.0, 0.257], [-2.518, 0.0, 1.799], [0.0, 4.361, 1.799], [-1.259, 2.18, 1.799], [-3.777, 2.18, 1.799], [-5.036, 0.0, 1.799], [-1.259, 0.727, 2.313], [-5.036, -1.454, 2.313], [0.0, 2.907, 2.313], [-2.518, 2.907, 2.313], [-3.777, 0.727, 2.313], [-1.257, 0.725, 3.854], [-5.034, -1.458, 3.855], [-0.001, 2.905, 3.854], [-2.514, 2.908, 3.856], [-3.774, 0.725, 3.855], [-3.776, -0.729, 4.368], [-2.515, 1.453, 4.366], [-1.255, 3.634, 4.368], [-5.035, 1.448, 4.366], [-6.292, -0.729, 4.362], [-2.514, 1.454, 5.907], [-3.776, -0.73, 5.908], [-1.257, 3.635, 5.907], [-5.034, 1.449, 5.908], [0.0, 1.452, 5.903], [-6.292, -2.181, 6.415], [-1.255, 2.183, 6.414], [-2.517, -0.001, 6.414], [-5.036, -0.005, 6.417], [-3.775, 2.177, 6.418], [-1.259, 2.183, 7.963], [-2.516, 0.0, 7.963], [-6.293, -2.178, 7.966], [-3.774, 2.183, 7.972], [-5.036, 0.0, 7.971], [-3.774, 0.727, 8.438], [-5.036, -1.454, 8.444], [-2.514, 2.91, 8.446], [-0.002, 2.909, 8.446], [-1.259, 0.728, 8.442], [-1.259, 0.725, 9.546], [-2.512, 2.903, 9.556], [-6.293, 0.726, 9.556], [-3.774, 0.74, 9.561], [-5.038, -1.448, 9.566], [-1.274, 2.774, 11.807], [-3.383, 0.599, 11.823], [-5.461, -1.582, 11.823], [-1.276, 0.595, 13.16], [-3.368, 2.776, 13.164], [-5.478, 0.595, 13.164], [-5.473, -1.585, 14.96], [-3.374, 0.595, 14.961], [-1.276, 2.776, 14.97], [-5.467, 0.599, 16.633], [-3.372, 2.78, 16.633], [-1.272, 0.599, 16.634], [-5.47, -1.579, 18.356], [-3.372, 0.602, 18.354], [-1.274, 2.782, 18.354], [-5.464, 0.602, 20.081], [-3.365, 2.783, 20.082], [-1.271, 0.602, 20.082], [-5.466, -1.579, 21.752], [-3.368, 0.602, 21.763], [-1.269, 2.782, 21.759]]}, "structure_relaxed_in_r2scan": {"lattice_angstrom": [[0.0, 4.361, 0.0], [-6.294, -2.18, 0.0], [-1.818, -1.702, 38.726]], "species": ["Ta", "Ta", "Ta", "Ru", "Ru", "Ru", "H", "H", "H", "H", "H", "C", "C", "C", "C", "C", "C", "C", "C", "C", "C", "C", "C", "C", "C", "C", "C", "C", "C", "C", "C", "C", "C", "C", "C", "C", "C", "C", "C", "C", "C", "C", "C", "C", "C", "C", "C", "C", "C", "C", "C", "C", "C", "C", "C", "C", "C", "C", "C", "C", "C", "C", "C", "C", "C", "C", "C", "C", "C", "C", "C", "C", "C", "C", "C", "C", "C", "C", "C", "C", "C", "C", "C", "C", "C", "C", "C", "C", "C", "C", "C", "C", "C", "C", "C", "C", "C", "C", "C", "C", "C", "C", "C", "C", "C", "C", "C", "C", "C", "C", "C", "H", "H", "H", "H", "H", "Ru", "Ru", "Ru", "Ta", "Ta", "Ta", "Ru", "Ru", "Ru", "Ta", "Ta", "Ta", "Ru", "Ru", "Ru", "Ta", "Ta", "Ta", "Ru", "Ru", "Ru"], "cartesian_positions_angstrom": [[-1.551, 0.118, -15.257], [-5.746, 0.119, -15.257], [-3.65, 2.299, -15.253], [-1.546, 2.297, -13.864], [-5.753, 2.297, -13.864], [-3.647, 0.116, -13.862], [-1.266, 2.179, -11.632], [-6.297, -2.172, -11.626], [-2.529, 0.008, -11.629], [-5.035, 0.004, -11.627], [-3.778, 2.186, -11.618], [-5.036, 0.01, -10.517], [-2.52, 0.012, -10.516], [-1.261, 2.191, -10.511], [-3.78, 2.19, -10.511], [-6.293, -2.167, -10.507], [0.0, 2.919, -10.035], [-1.261, 0.738, -10.035], [-2.518, 2.92, -10.034], [-5.036, -1.44, -10.026], [-3.777, 0.732, -10.029], [-1.26, 0.73, -8.477], [-6.298, 0.725, -8.479], [-5.041, -1.451, -8.477], [-2.521, 2.911, -8.481], [-3.782, 0.732, -8.48], [-1.259, 3.636, -7.967], [-5.04, 1.457, -7.966], [-0.002, 1.455, -7.964], [-2.522, 1.458, -7.969], [-3.781, -0.722, -7.963], [-1.261, 3.644, -6.424], [-5.034, 1.462, -6.425], [-2.515, 1.463, -6.428], [-3.778, -0.718, -6.418], [0.003, 1.465, -6.425], [-3.775, 2.187, -5.909], [-5.035, 0.012, -5.911], [0.002, 4.372, -5.914], [-1.256, 2.19, -5.909], [-2.517, 0.012, -5.907], [-5.04, 0.002, -4.369], [-3.773, 2.18, -4.365], [-6.297, 2.176, -4.372], [-2.518, -0.003, -4.366], [-1.258, 2.177, -4.368], [-5.036, -1.454, -3.859], [-2.512, 2.906, -3.851], [-3.777, 0.725, -3.854], [-0.003, 2.907, -3.851], [-1.257, 0.725, -3.854], [-5.036, -1.454, -2.313], [-2.518, 2.907, -2.313], [-3.777, 0.727, -2.313], [0.0, 2.907, -2.313], [-1.259, 0.727, -2.313], [-3.777, -0.727, -1.799], [-1.259, 3.634, -1.799], [-2.518, 1.454, -1.799], [-5.036, 1.454, -1.799], [0.0, 1.454, -1.799], [-3.777, -0.727, -0.257], [-1.259, 3.634, -0.257], [-2.518, 1.454, -0.257], [-5.036, 1.454, -0.257], [0.0, 1.454, -0.257], [-2.518, 0.0, 0.257], [0.0, 4.361, 0.257], [-1.259, 2.18, 0.257], [-3.777, 2.18, 0.257], [-5.036, 0.0, 0.257], [-2.518, 0.0, 1.799], [0.0, 4.361, 1.799], [-1.259, 2.18, 1.799], [-3.777, 2.18, 1.799], [-5.036, 0.0, 1.799], [-1.259, 0.727, 2.313], [-5.036, -1.454, 2.313], [0.0, 2.907, 2.313], [-2.518, 2.907, 2.313], [-3.777, 0.727, 2.313], [-1.259, 0.722, 3.856], [-5.039, -1.454, 3.855], [-0.001, 2.904, 3.855], [-2.515, 2.904, 3.854], [-3.778, 0.728, 3.86], [-3.775, -0.731, 4.367], [-2.515, 1.452, 4.367], [-1.258, 3.631, 4.368], [-5.04, 1.453, 4.368], [-6.298, -0.729, 4.368], [-2.515, 1.453, 5.912], [-3.778, -0.73, 5.914], [-1.256, 3.63, 5.908], [-5.039, 1.451, 5.913], [-0.004, 1.453, 5.907], [-6.296, -2.179, 6.418], [-1.258, 2.18, 6.422], [-2.515, -0.003, 6.417], [-5.04, -0.005, 6.419], [-3.778, 2.174, 6.422], [-1.257, 2.178, 7.966], [-2.516, -0.001, 7.968], [-6.297, -2.185, 7.966], [-3.774, 2.177, 7.975], [-5.039, -0.002, 7.973], [-3.776, 0.72, 8.446], [-5.038, -1.457, 8.446], [-2.514, 2.906, 8.45], [-0.003, 2.905, 8.452], [-1.259, 0.726, 8.448], [-1.265, 0.726, 9.554], [-2.519, 2.913, 9.563], [-6.288, 0.723, 9.564], [-3.778, 0.727, 9.568], [-5.032, -1.449, 9.568], [-1.272, 2.789, 11.804], [-3.376, 0.609, 11.807], [-5.462, -1.572, 11.806], [-1.271, 0.606, 13.195], [-3.369, 2.786, 13.199], [-5.47, 0.606, 13.2], [-5.469, -1.576, 14.899], [-3.37, 0.605, 14.892], [-1.272, 2.785, 14.887], [-5.475, 0.602, 16.619], [-3.357, 2.783, 16.62], [-1.276, 0.602, 16.623], [-5.467, -1.58, 18.311], [-3.37, 0.6, 18.328], [-1.272, 2.78, 18.356], [-5.458, 0.599, 20.047], [-3.381, 2.778, 20.048], [-1.266, 0.598, 20.05], [-5.468, -1.583, 21.782], [-3.369, 0.597, 21.78], [-1.27, 2.777, 21.768]]}}, {"contact_face": "(110)", "contact_strains_percent": [1.2, -0.9], "area_angstrom2": 43.9, "formula": "C160H16Ru21Ta21", "electron_barrier_eV": 4.67, "hole_barrier_eV": 0.63, "interface_energy_J_per_m2": 1.14, "k_mesh": [6, 4, 1], "largest_force_eV_per_angstrom": 0.299, "relaxation_settled": true, "thickest_mixed_layer_angstrom": 0.0, "contact_atoms": 42, "contact_atoms_over_3.6_angstrom_from_the_semiconductors": 42, "structure_from_the_learned_potential": {"lattice_angstrom": [[0.0, 4.361, 0.0], [-10.071, 0.0, 0.0], [-0.102, -1.539, 39.36]], "species": ["Ta", "Ru", "Ru", "Ta", "Ta", "Ru", "Ru", "Ru", "Ta", "Ru", "Ta", "Ta", "H", "H", "H", "H", "H", "H", "H", "H", "C", "C", "C", "C", "C", "C", "C", "C", "C", "C", "C", "C", "C", "C", "C", "C", "C", "C", "C", "C", "C", "C", "C", "C", "C", "C", "C", "C", "C", "C", "C", "C", "C", "C", "C", "C", "C", "C", "C", "C", "C", "C", "C", "C", "C", "C", "C", "C", "C", "C", "C", "C", "C", "C", "C", "C", "C", "C", "C", "C", "C", "C", "C", "C", "C", "C", "C", "C", "C", "C", "C", "C", "C", "C", "C", "C", "C", "C", "C", "C", "C", "C", "C", "C", "C", "C", "C", "C", "C", "C", "C", "C", "C", "C", "C", "C", "C", "C", "C", "C", "C", "C", "C", "C", "C", "C", "C", "C", "C", "C", "C", "C", "C", "C", "C", "C", "C", "C", "C", "C", "C", "C", "C", "C", "C", "C", "C", "C", "C", "C", "C", "C", "C", "C", "C", "C", "C", "C", "C", "C", "C", "C", "C", "C", "C", "C", "C", "C", "C", "C", "C", "C", "C", "C", "C", "C", "C", "C", "C", "C", "H", "H", "H", "H", "H", "H", "H", "H", "Ta", "Ta", "Ru", "Ru", "Ta", "Ru", "Ru", "Ta", "Ta", "Ru", "Ru", "Ta", "Ru", "Ru", "Ru", "Ta", "Ta", "Ta", "Ru", "Ru", "Ru", "Ta", "Ta", "Ta", "Ru", "Ru", "Ru", "Ta", "Ta", "Ta"], "cartesian_positions_angstrom": [[-9.62, 0.055, -16.249], [-7.689, 2.235, -16.315], [-1.541, 2.235, -16.522], [-6.257, 0.054, -16.262], [-2.976, 0.055, -16.602], [-4.595, 2.236, -16.484], [-1.405, 0.06, -14.488], [-7.855, 0.059, -14.297], [-9.674, 2.231, -14.44], [-4.558, 0.059, -14.411], [-2.922, 2.234, -14.269], [-6.204, 2.23, -14.102], [-6.29, 2.184, -11.622], [-8.802, 2.175, -11.607], [-7.552, 0.007, -11.612], [-5.032, 4.357, -11.615], [-10.067, 0.003, -11.614], [-1.267, 2.18, -11.604], [-3.776, 2.173, -11.599], [-2.524, 0.014, -11.607], [-7.554, 0.0, -10.502], [-10.07, 4.362, -10.512], [-5.035, 4.363, -10.509], [-8.817, 2.182, -10.501], [-2.515, 4.372, -10.504], [-1.262, 2.182, -10.5], [-6.289, 2.181, -10.496], [-3.767, 2.18, -10.489], [-10.074, 2.91, -10.02], [-1.253, 0.728, -10.017], [-7.553, 2.906, -10.027], [-5.03, 2.911, -10.022], [-8.813, 0.728, -10.022], [-6.293, 0.725, -10.024], [-2.513, 2.92, -10.019], [-3.778, 0.724, -10.015], [-10.071, 2.907, -8.473], [-5.034, 2.906, -8.47], [-1.261, 0.73, -8.469], [-3.771, 0.732, -8.466], [-8.811, 0.726, -8.474], [-7.555, 2.912, -8.476], [-6.299, 0.727, -8.47], [-2.519, 2.916, -8.47], [-8.815, 3.634, -7.955], [-5.037, 1.452, -7.957], [-6.295, 3.632, -7.957], [-2.515, 1.464, -7.951], [-1.256, 3.635, -7.956], [-10.07, 1.454, -7.954], [-7.556, 1.46, -7.958], [-3.779, 3.638, -7.956], [-8.816, 3.632, -6.414], [-5.036, 1.449, -6.417], [-6.294, 3.638, -6.415], [-2.519, 1.453, -6.413], [-1.26, 3.634, -6.416], [-7.551, 1.454, -6.418], [-3.774, 3.633, -6.416], [-10.072, 1.45, -6.414], [-10.073, -0.003, -5.901], [-7.557, -0.001, -5.905], [-8.812, 2.177, -5.905], [-6.292, 2.182, -5.909], [-5.032, -0.003, -5.904], [-2.516, 0.0, -5.9], [-1.258, 2.18, -5.905], [-3.779, 2.179, -5.904], [-8.809, 2.179, -4.366], [-5.037, 4.36, -4.366], [-7.551, 0.001, -4.365], [-10.071, -0.001, -4.363], [-2.521, -0.0, -4.361], [-6.296, 2.181, -4.369], [-1.26, 2.178, -4.365], [-3.776, 2.182, -4.364], [-3.78, 0.728, -3.851], [-5.037, 2.907, -3.851], [-1.259, 0.724, -3.85], [-2.517, 2.907, -3.849], [-8.811, 0.726, -3.852], [0.002, 2.905, -3.853], [-6.294, 0.729, -3.85], [-7.554, 2.908, -3.851], [-3.777, 0.727, -2.313], [-5.036, 2.907, -2.313], [-1.259, 0.727, -2.313], [-2.518, 2.907, -2.313], [-8.812, 0.727, -2.313], [0.0, 2.907, -2.313], [-6.294, 0.727, -2.313], [-7.553, 2.907, -2.313], [-2.518, 1.454, -1.799], [-3.777, 3.634, -1.799], [0.0, 1.454, -1.799], [-1.259, 3.634, -1.799], [-7.553, 1.454, -1.799], [-8.812, 3.634, -1.799], [-5.036, 1.454, -1.799], [-6.294, 3.634, -1.799], [-2.518, 1.454, -0.257], [-3.777, 3.634, -0.257], [0.0, 1.454, -0.257], [-1.259, 3.634, -0.257], [-7.553, 1.454, -0.257], [-8.812, 3.634, -0.257], [-5.036, 1.454, -0.257], [-6.294, 3.634, -0.257], [-1.259, 2.18, 0.257], [-2.518, 4.361, 0.257], [-8.812, 2.18, 0.257], [0.0, 4.361, 0.257], [-6.294, 2.18, 0.257], [-7.553, 4.361, 0.257], [-3.777, 2.18, 0.257], [-5.036, 4.361, 0.257], [-1.259, 2.18, 1.799], [-2.518, 4.361, 1.799], [-8.812, 2.18, 1.799], [0.0, 4.361, 1.799], [-6.294, 2.18, 1.799], [-7.553, 4.361, 1.799], [-3.777, 2.18, 1.799], [-5.036, 4.361, 1.799], [0.0, 2.907, 2.313], [-1.259, 0.727, 2.313], [-7.553, 2.907, 2.313], [-8.812, 0.727, 2.313], [-5.036, 2.907, 2.313], [-6.294, 0.727, 2.313], [-2.518, 2.907, 2.313], [-3.777, 0.727, 2.313], [-0.002, 2.906, 3.853], [-1.259, 0.73, 3.85], [-7.554, 2.904, 3.851], [-8.809, 0.727, 3.852], [-5.037, 2.911, 3.851], [-6.293, 0.724, 3.85], [-2.515, 2.906, 3.85], [-3.781, 0.724, 3.848], [-3.775, 3.632, 4.366], [-1.259, 3.637, 4.364], [-8.812, 3.634, 4.363], [-10.069, 1.452, 4.363], [-5.036, 1.456, 4.363], [-6.298, 3.632, 4.368], [-2.522, 1.451, 4.363], [-7.55, 1.452, 4.366], [-5.037, 1.459, 5.904], [-3.777, 3.634, 5.909], [-1.255, 3.638, 5.907], [-2.516, 1.448, 5.905], [-0.002, 1.459, 5.903], [-8.818, 3.632, 5.905], [-6.291, 3.638, 5.912], [-7.552, 1.449, 5.908], [-3.772, 2.176, 6.419], [-1.26, 2.182, 6.418], [-8.811, 2.178, 6.415], [-2.516, 4.358, 6.425], [-5.032, 4.368, 6.424], [-10.07, 0.009, 6.42], [-6.297, 2.181, 6.42], [-7.557, -0.004, 6.419], [-3.774, 2.184, 7.964], [-1.257, 2.18, 7.965], [-8.813, 2.181, 7.962], [-2.508, -0.001, 7.969], [-0.0, 4.354, 7.966], [-5.041, -0.003, 7.971], [-6.301, 2.179, 7.969], [-7.563, -0.001, 7.967], [-3.774, 0.725, 8.432], [-8.82, 0.73, 8.447], [-1.252, 0.729, 8.446], [-5.039, 2.902, 8.448], [0.0, 2.903, 8.452], [-2.514, 2.906, 8.448], [-6.302, 0.724, 8.445], [-7.558, 2.908, 8.448], [-3.778, 0.729, 9.546], [-2.509, 2.905, 9.551], [-5.036, 2.895, 9.555], [0.001, 2.9, 9.554], [-1.247, 0.735, 9.55], [-8.818, 0.739, 9.552], [-7.564, 2.905, 9.556], [-6.3, 0.725, 9.572], [-6.328, 0.695, 12.065], [-3.024, 0.695, 12.184], [-4.667, 2.879, 12.344], [-7.958, 2.88, 12.28], [-9.766, 0.694, 12.445], [-1.494, 2.876, 12.421], [-4.686, 0.695, 14.428], [-6.341, 2.876, 14.233], [-3.078, 2.875, 14.474], [-7.776, 0.696, 14.289], [-1.666, 0.694, 14.469], [-9.736, 2.876, 14.242], [-4.868, 2.876, 16.565], [-8.048, 2.877, 16.455], [-1.228, 2.876, 16.555], [-6.418, 0.694, 16.477], [-9.734, 0.695, 16.232], [-3.035, 0.695, 16.861], [-5.023, 0.693, 18.669], [-8.095, 0.695, 18.641], [-1.019, 0.696, 18.662], [-6.48, 2.874, 18.641], [-9.689, 2.876, 18.622], [-3.016, 2.875, 18.74], [-4.98, 2.876, 20.763], [-8.066, 2.877, 20.844], [-1.097, 2.877, 20.77], [-6.452, 0.694, 20.842], [-9.715, 0.696, 21.062], [-3.04, 0.695, 20.504]]}, "structure_relaxed_in_r2scan": {"lattice_angstrom": [[0.0, 4.361, 0.0], [-10.071, 0.0, 0.0], [-0.091, -1.47, 39.773]], "species": ["Ta", "Ru", "Ru", "Ta", "Ta", "Ru", "Ru", "Ru", "Ta", "Ru", "Ta", "Ta", "H", "H", "H", "H", "H", "H", "H", "H", "C", "C", "C", "C", "C", "C", "C", "C", "C", "C", "C", "C", "C", "C", "C", "C", "C", "C", "C", "C", "C", "C", "C", "C", "C", "C", "C", "C", "C", "C", "C", "C", "C", "C", "C", "C", "C", "C", "C", "C", "C", "C", "C", "C", "C", "C", "C", "C", "C", "C", "C", "C", "C", "C", "C", "C", "C", "C", "C", "C", "C", "C", "C", "C", "C", "C", "C", "C", "C", "C", "C", "C", "C", "C", "C", "C", "C", "C", "C", "C", "C", "C", "C", "C", "C", "C", "C", "C", "C", "C", "C", "C", "C", "C", "C", "C", "C", "C", "C", "C", "C", "C", "C", "C", "C", "C", "C", "C", "C", "C", "C", "C", "C", "C", "C", "C", "C", "C", "C", "C", "C", "C", "C", "C", "C", "C", "C", "C", "C", "C", "C", "C", "C", "C", "C", "C", "C", "C", "C", "C", "C", "C", "C", "C", "C", "C", "C", "C", "C", "C", "C", "C", "C", "C", "C", "C", "C", "C", "C", "C", "H", "H", "H", "H", "H", "H", "H", "H", "Ta", "Ta", "Ru", "Ru", "Ta", "Ru", "Ru", "Ta", "Ta", "Ru", "Ru", "Ta", "Ru", "Ru", "Ru", "Ta", "Ta", "Ta", "Ru", "Ru", "Ru", "Ta", "Ta", "Ta", "Ru", "Ru", "Ru", "Ta", "Ta", "Ta"], "cartesian_positions_angstrom": [[-9.67, -0.001, -16.512], [-7.764, 2.179, -16.533], [-1.557, 2.178, -16.699], [-6.313, -0.002, -16.513], [-3.015, -0.002, -16.867], [-4.687, 2.178, -16.652], [-1.504, -0.003, -14.673], [-7.846, -0.001, -14.512], [-9.787, 2.176, -14.736], [-4.602, -0.003, -14.633], [-3.001, 2.178, -14.486], [-6.227, 2.179, -14.32], [-6.297, 2.183, -11.622], [-8.807, 2.179, -11.617], [-7.552, 0.009, -11.625], [-5.034, 4.36, -11.619], [-10.068, -0.003, -11.624], [-1.26, 2.172, -11.613], [-3.784, 2.172, -11.616], [-2.515, -0.004, -11.613], [-7.55, 0.004, -10.516], [-10.065, 4.36, -10.52], [-5.034, 4.361, -10.515], [-8.811, 2.183, -10.512], [-2.513, 4.356, -10.509], [-1.255, 2.176, -10.508], [-6.292, 2.185, -10.504], [-3.772, 2.176, -10.508], [-10.069, 2.909, -10.022], [-1.253, 0.721, -10.023], [-7.553, 2.913, -10.027], [-5.029, 2.909, -10.026], [-8.808, 0.729, -10.028], [-6.29, 0.73, -10.029], [-2.514, 2.902, -10.021], [-3.773, 0.722, -10.025], [-10.066, 2.908, -8.473], [-5.033, 2.903, -8.474], [-1.258, 0.724, -8.473], [-3.776, 0.72, -8.475], [-8.803, 0.728, -8.476], [-7.55, 2.912, -8.474], [-6.293, 0.723, -8.475], [-2.514, 2.905, -8.472], [-8.809, 3.636, -7.963], [-5.033, 1.45, -7.964], [-6.289, 3.631, -7.963], [-2.518, 1.451, -7.965], [-1.256, 3.631, -7.964], [-10.066, 1.452, -7.968], [-7.547, 1.459, -7.966], [-3.774, 3.628, -7.963], [-8.81, 3.636, -6.421], [-5.035, 1.447, -6.421], [-6.293, 3.637, -6.42], [-2.518, 1.454, -6.423], [-1.257, 3.639, -6.423], [-7.549, 1.454, -6.423], [-3.774, 3.632, -6.42], [-10.07, 1.456, -6.424], [-10.069, 0.002, -5.91], [-7.552, 0.001, -5.906], [-8.809, 2.181, -5.911], [-6.29, 2.182, -5.91], [-5.032, -0.005, -5.904], [-2.516, 0.001, -5.907], [-1.259, 2.184, -5.912], [-3.777, 2.178, -5.908], [-8.814, 2.181, -4.368], [-5.034, 4.36, -4.362], [-7.553, 0.004, -4.365], [-10.07, 0.005, -4.369], [-2.516, 0.003, -4.366], [-6.298, 2.18, -4.367], [-1.257, 2.182, -4.37], [-3.776, 2.18, -4.366], [-3.776, 0.726, -3.854], [-5.038, 2.905, -3.855], [-1.257, 0.729, -3.854], [-2.516, 2.909, -3.855], [-8.812, 0.728, -3.854], [0.0, 2.912, -3.855], [-6.292, 0.726, -3.854], [-7.556, 2.91, -3.855], [-3.777, 0.727, -2.313], [-5.036, 2.907, -2.313], [-1.259, 0.727, -2.313], [-2.518, 2.907, -2.313], [-8.812, 0.727, -2.313], [0.0, 2.907, -2.313], [-6.294, 0.727, -2.313], [-7.553, 2.907, -2.313], [-2.518, 1.454, -1.799], [-3.777, 3.634, -1.799], [0.0, 1.454, -1.799], [-1.259, 3.634, -1.799], [-7.553, 1.454, -1.799], [-8.812, 3.634, -1.799], [-5.036, 1.454, -1.799], [-6.294, 3.634, -1.799], [-2.518, 1.454, -0.257], [-3.777, 3.634, -0.257], [0.0, 1.454, -0.257], [-1.259, 3.634, -0.257], [-7.553, 1.454, -0.257], [-8.812, 3.634, -0.257], [-5.036, 1.454, -0.257], [-6.294, 3.634, -0.257], [-1.259, 2.18, 0.257], [-2.518, 4.361, 0.257], [-8.812, 2.18, 0.257], [0.0, 4.361, 0.257], [-6.294, 2.18, 0.257], [-7.553, 4.361, 0.257], [-3.777, 2.18, 0.257], [-5.036, 4.361, 0.257], [-1.259, 2.18, 1.799], [-2.518, 4.361, 1.799], [-8.812, 2.18, 1.799], [0.0, 4.361, 1.799], [-6.294, 2.18, 1.799], [-7.553, 4.361, 1.799], [-3.777, 2.18, 1.799], [-5.036, 4.361, 1.799], [0.0, 2.907, 2.313], [-1.259, 0.727, 2.313], [-7.553, 2.907, 2.313], [-8.812, 0.727, 2.313], [-5.036, 2.907, 2.313], [-6.294, 0.727, 2.313], [-2.518, 2.907, 2.313], [-3.777, 0.727, 2.313], [0.002, 2.91, 3.856], [-1.258, 0.726, 3.854], [-7.555, 2.904, 3.855], [-8.812, 0.727, 3.854], [-5.036, 2.899, 3.855], [-6.293, 0.72, 3.855], [-2.518, 2.906, 3.854], [-3.781, 0.72, 3.854], [-3.78, 3.628, 4.373], [-1.26, 3.634, 4.369], [-8.809, 3.636, 4.372], [-10.07, 1.455, 4.368], [-5.037, 1.447, 4.375], [-6.294, 3.628, 4.37], [-2.521, 1.45, 4.364], [-7.55, 1.45, 4.367], [-5.037, 1.444, 5.917], [-3.775, 3.624, 5.916], [-1.257, 3.628, 5.911], [-2.514, 1.448, 5.907], [0.002, 1.449, 5.91], [-8.813, 3.628, 5.915], [-6.297, 3.625, 5.914], [-7.555, 1.445, 5.911], [-3.775, 2.168, 6.422], [-1.257, 2.175, 6.424], [-8.81, 2.175, 6.425], [-2.516, 4.356, 6.419], [-5.037, 4.351, 6.423], [-10.071, -0.004, 6.423], [-6.297, 2.171, 6.422], [-7.553, -0.006, 6.426], [-3.774, 2.175, 7.971], [-1.254, 2.173, 7.972], [-8.815, 2.169, 7.977], [-2.513, -0.006, 7.967], [0.003, 4.348, 7.972], [-5.032, -0.005, 7.976], [-6.292, 2.177, 7.976], [-7.557, -0.01, 7.979], [-3.769, 0.721, 8.455], [-8.815, 0.717, 8.469], [-1.254, 0.719, 8.454], [-5.032, 2.902, 8.462], [0.001, 2.898, 8.471], [-2.513, 2.902, 8.454], [-6.296, 0.72, 8.452], [-7.556, 2.896, 8.463], [-3.781, 0.724, 9.567], [-2.511, 2.903, 9.559], [-5.031, 2.9, 9.566], [0.002, 2.898, 9.575], [-1.252, 0.722, 9.559], [-8.811, 0.719, 9.574], [-7.56, 2.897, 9.571], [-6.296, 0.718, 9.573], [-6.352, 0.711, 12.232], [-3.07, 0.712, 12.307], [-4.703, 2.892, 12.488], [-7.951, 2.892, 12.483], [-9.841, 0.712, 12.761], [-1.552, 2.893, 12.574], [-4.743, 0.711, 14.538], [-6.367, 2.891, 14.428], [-3.125, 2.892, 14.593], [-7.806, 0.711, 14.498], [-1.718, 0.711, 14.622], [-9.789, 2.891, 14.558], [-4.798, 2.891, 16.739], [-7.924, 2.89, 16.636], [-1.534, 2.891, 16.724], [-6.399, 0.71, 16.664], [-9.788, 0.71, 16.419], [-3.076, 0.711, 17.045], [-5.027, 0.71, 18.873], [-8.112, 0.71, 18.814], [-1.08, 0.71, 18.832], [-6.494, 2.89, 18.838], [-9.746, 2.89, 18.7], [-3.085, 2.89, 19.018], [-5.008, 2.89, 20.971], [-8.096, 2.89, 21.008], [-1.128, 2.89, 20.921], [-6.499, 0.709, 21.038], [-9.764, 0.71, 21.202], [-3.067, 0.709, 20.743]]}}, {"contact_face": "(100)", "contact_strains_percent": [-1.6, -5.3], "area_angstrom2": 38.4, "formula": "C140H14Ru20Ta16", "electron_barrier_eV": 3.38, "hole_barrier_eV": 1.91, "interface_energy_J_per_m2": 1.2, "k_mesh": [6, 6, 1], "largest_force_eV_per_angstrom": 0.283, "relaxation_settled": true, "thickest_mixed_layer_angstrom": 0.0, "contact_atoms": 36, "contact_atoms_over_3.6_angstrom_from_the_semiconductors": 28, "structure_from_the_learned_potential": {"lattice_angstrom": [[-1.259, 6.541, 0.0], [-5.035, -4.361, 0.0], [0.393, 0.536, 37.674]], "species": ["Ru", "Ru", "Ru", "Ru", "Ta", "Ta", "Ta", "Ta", "Ru", "Ru", "Ru", "Ru", "H", "H", "H", "H", "H", "H", "H", "C", "C", "C", "C", "C", "C", "C", "C", "C", "C", "C", "C", "C", "C", "C", "C", "C", "C", "C", "C", "C", "C", "C", "C", "C", "C", "C", "C", "C", "C", "C", "C", "C", "C", "C", "C", "C", "C", "C", "C", "C", "C", "C", "C", "C", "C", "C", "C", "C", "C", "C", "C", "C", "C", "C", "C", "C", "C", "C", "C", "C", "C", "C", "C", "C", "C", "C", "C", "C", "C", "C", "C", "C", "C", "C", "C", "C", "C", "C", "C", "C", "C", "C", "C", "C", "C", "C", "C", "C", "C", "C", "C", "C", "C", "C", "C", "C", "C", "C", "C", "C", "C", "C", "C", "C", "C", "C", "C", "C", "C", "C", "C", "C", "C", "C", "C", "C", "C", "C", "C", "C", "C", "C", "C", "C", "C", "C", "C", "C", "C", "C", "C", "C", "C", "C", "C", "C", "C", "C", "C", "H", "H", "H", "H", "H", "H", "H", "Ru", "Ru", "Ru", "Ru", "Ta", "Ta", "Ta", "Ta", "Ru", "Ru", "Ru", "Ru", "Ta", "Ta", "Ta", "Ta", "Ru", "Ru", "Ru", "Ru", "Ta", "Ta", "Ta", "Ta"], "cartesian_positions_angstrom": [[-1.335, 4.504, -16.762], [-4.471, -2.042, -16.755], [-2.141, -0.024, -16.756], [-4.03, 2.169, -16.762], [-1.73, 2.234, -15.151], [-6.154, 2.26, -15.041], [-3.601, 4.396, -15.062], [-4.254, 0.058, -15.002], [-2.052, 0.065, -13.798], [-4.555, -2.125, -13.794], [-1.429, 4.405, -13.798], [-3.912, 2.242, -13.795], [-3.771, 2.175, -11.626], [-2.522, -0.001, -11.625], [-3.782, -2.185, -11.622], [-5.036, -0.003, -11.618], [-2.524, 4.353, -11.614], [-1.267, 2.185, -11.61], [-6.307, 2.192, -11.605], [-5.045, -0.001, -10.508], [-1.266, 2.178, -10.504], [-2.521, 4.358, -10.498], [-6.3, 2.182, -10.501], [-3.784, 2.178, -10.496], [-2.528, -0.001, -10.5], [-3.785, -2.182, -10.501], [-2.523, -1.454, -10.022], [-3.788, 0.724, -10.021], [-2.525, 2.904, -10.018], [-1.269, 0.724, -10.02], [-5.04, 2.906, -10.017], [-1.264, 5.088, -10.014], [-5.043, -1.454, -10.021], [-3.782, 0.725, -8.472], [-2.525, 2.915, -8.469], [-1.27, 0.73, -8.473], [-5.042, -1.452, -8.475], [-1.266, 5.087, -8.472], [-2.524, -1.454, -8.474], [-5.042, 2.908, -8.47], [-2.53, 1.46, -7.956], [-5.041, 1.452, -7.958], [-1.262, 3.636, -7.955], [-3.787, 3.636, -7.956], [-5.043, -2.905, -7.954], [-1.265, -0.726, -7.957], [-3.783, -0.729, -7.96], [-2.525, 1.449, -6.413], [-3.78, 3.63, -6.417], [-1.27, 3.632, -6.413], [-5.038, 1.448, -6.416], [-5.039, -2.916, -6.41], [-3.779, -0.731, -6.416], [-1.266, -0.733, -6.414], [-5.042, -0.006, -5.908], [-3.78, -2.185, -5.908], [-1.264, 2.176, -5.903], [-3.784, 2.179, -5.901], [-6.297, 2.171, -5.9], [-2.529, 4.356, -5.898], [-2.522, -0.004, -5.899], [-5.036, 0.003, -4.365], [-3.781, -2.181, -4.367], [-3.776, 2.184, -4.362], [-1.263, 2.185, -4.363], [-2.519, 4.358, -4.36], [-2.52, 0.007, -4.36], [-0.002, 0.005, -4.358], [-5.039, -1.452, -3.853], [-1.262, 5.089, -3.851], [-3.779, 0.733, -3.853], [-5.033, 2.907, -3.851], [-1.26, 0.734, -3.85], [-2.52, 2.906, -3.851], [-2.52, -1.451, -3.853], [-5.036, -1.454, -2.313], [-1.259, 5.088, -2.313], [-3.777, 0.727, -2.313], [-5.036, 2.907, -2.313], [-1.259, 0.727, -2.313], [-2.518, 2.907, -2.313], [-2.518, -1.454, -2.313], [-3.777, -0.727, -1.799], [-5.036, 1.454, -1.799], [-2.518, 1.454, -1.799], [-3.777, 3.634, -1.799], [-5.036, -2.907, -1.799], [-1.259, 3.634, -1.799], [-1.259, -0.727, -1.799], [-3.777, -0.727, -0.257], [-5.036, 1.454, -0.257], [-2.518, 1.454, -0.257], [-3.777, 3.634, -0.257], [-5.036, -2.907, -0.257], [-1.259, 3.634, -0.257], [-1.259, -0.727, -0.257], [-2.518, 0.0, 0.257], [-3.777, 2.18, 0.257], [-1.259, 2.18, 0.257], [-2.518, 4.361, 0.257], [-3.777, -2.18, 0.257], [-5.036, 0.0, 0.257], [-1.259, 6.541, 0.257], [-2.518, 0.0, 1.799], [-3.777, 2.18, 1.799], [-1.259, 2.18, 1.799], [-2.518, 4.361, 1.799], [-3.777, -2.18, 1.799], [-5.036, 0.0, 1.799], [-1.259, 6.541, 1.799], [-1.259, 0.727, 2.313], [-2.518, 2.907, 2.313], [-5.036, -1.454, 2.313], [-1.259, 5.088, 2.313], [-2.518, -1.454, 2.313], [-3.777, 0.727, 2.313], [-5.036, 2.907, 2.313], [-1.259, 0.73, 3.855], [-2.516, 2.912, 3.854], [-5.036, -1.45, 3.854], [-1.256, 5.091, 3.852], [-2.516, -1.452, 3.852], [-3.776, 0.731, 3.855], [-5.037, 2.914, 3.855], [-3.775, -0.725, 4.367], [-5.036, 1.458, 4.368], [-2.517, 1.46, 4.371], [-5.037, -2.902, 4.368], [-1.258, 3.639, 4.37], [-3.776, 3.637, 4.372], [-1.256, -0.727, 4.368], [-1.257, 3.644, 5.91], [-5.034, -2.898, 5.908], [-3.772, -0.722, 5.908], [-2.514, 1.46, 5.911], [-1.257, -0.718, 5.911], [-5.03, 1.46, 5.909], [-3.773, 3.642, 5.913], [-2.516, 0.007, 6.426], [-5.03, 0.006, 6.421], [-3.775, -2.172, 6.425], [-2.514, 4.37, 6.426], [-6.289, 2.187, 6.42], [-3.773, 2.187, 6.423], [-1.258, 2.19, 6.423], [-2.513, 0.012, 7.971], [-3.769, -2.17, 7.972], [-5.029, 0.007, 7.974], [-3.77, 2.189, 7.97], [-2.514, 4.371, 7.974], [-6.287, 2.19, 7.975], [-1.252, 2.186, 7.976], [-5.028, -1.45, 8.443], [-1.253, 5.097, 8.441], [-3.771, 0.736, 8.454], [-1.254, 0.734, 8.442], [-5.027, 2.917, 8.451], [-2.513, -1.442, 8.449], [-2.511, 2.916, 8.446], [-3.777, 0.736, 9.557], [-2.51, -1.442, 9.553], [-5.033, 2.91, 9.559], [-5.036, -1.444, 9.563], [-1.244, 0.732, 9.567], [-2.5, 2.918, 9.561], [-1.25, 5.096, 9.57], [-1.117, 5.027, 11.736], [-4.266, -1.511, 11.731], [-3.597, 2.862, 11.735], [-1.714, 0.677, 11.734], [-4.56, -3.688, 12.959], [-3.919, 0.65, 12.96], [-1.433, 2.868, 13.043], [-2.043, -1.516, 13.044], [-0.998, 5.112, 14.706], [-1.673, 0.709, 14.696], [-4.291, -1.558, 14.696], [-3.71, 2.762, 14.708], [-1.437, 2.884, 16.323], [-3.854, 0.588, 16.155], [-1.95, -1.61, 16.181], [-4.603, -3.634, 16.267], [-4.102, -1.482, 17.812], [-1.772, 0.535, 17.811], [-0.92, 5.106, 17.804], [-3.71, 2.688, 17.807], [-1.361, 2.802, 19.369], [-3.861, 0.598, 19.404], [-1.876, -1.691, 19.351], [-4.604, -3.63, 19.43]]}, "structure_relaxed_in_r2scan": {"lattice_angstrom": [[-1.259, 6.541, 0.0], [-5.035, -4.361, 0.0], [0.34, 0.659, 37.793]], "species": ["Ru", "Ru", "Ru", "Ru", "Ta", "Ta", "Ta", "Ta", "Ru", "Ru", "Ru", "Ru", "H", "H", "H", "H", "H", "H", "H", "C", "C", "C", "C", "C", "C", "C", "C", "C", "C", "C", "C", "C", "C", "C", "C", "C", "C", "C", "C", "C", "C", "C", "C", "C", "C", "C", "C", "C", "C", "C", "C", "C", "C", "C", "C", "C", "C", "C", "C", "C", "C", "C", "C", "C", "C", "C", "C", "C", "C", "C", "C", "C", "C", "C", "C", "C", "C", "C", "C", "C", "C", "C", "C", "C", "C", "C", "C", "C", "C", "C", "C", "C", "C", "C", "C", "C", "C", "C", "C", "C", "C", "C", "C", "C", "C", "C", "C", "C", "C", "C", "C", "C", "C", "C", "C", "C", "C", "C", "C", "C", "C", "C", "C", "C", "C", "C", "C", "C", "C", "C", "C", "C", "C", "C", "C", "C", "C", "C", "C", "C", "C", "C", "C", "C", "C", "C", "C", "C", "C", "C", "C", "C", "C", "C", "C", "C", "C", "C", "C", "H", "H", "H", "H", "H", "H", "H", "Ru", "Ru", "Ru", "Ru", "Ta", "Ta", "Ta", "Ta", "Ru", "Ru", "Ru", "Ru", "Ta", "Ta", "Ta", "Ta", "Ru", "Ru", "Ru", "Ru", "Ta", "Ta", "Ta", "Ta"], "cartesian_positions_angstrom": [[-1.372, 4.456, -16.754], [-4.561, -2.136, -16.742], [-2.089, 0.008, -16.754], [-4.034, 2.15, -16.757], [-1.763, 2.221, -15.199], [-6.162, 2.214, -15.096], [-3.647, 4.394, -15.13], [-4.271, 0.032, -15.065], [-2.063, 0.043, -13.798], [-4.604, -2.155, -13.8], [-1.469, 4.37, -13.805], [-3.926, 2.23, -13.804], [-3.773, 2.171, -11.628], [-2.534, 0.005, -11.632], [-3.781, -2.195, -11.625], [-5.043, 0.001, -11.622], [-2.523, 4.362, -11.63], [-1.262, 2.178, -11.618], [-6.301, 2.181, -11.619], [-5.046, -0.001, -10.511], [-1.261, 2.181, -10.509], [-2.518, 4.363, -10.513], [-6.301, 2.18, -10.512], [-3.778, 2.182, -10.504], [-2.517, -0.001, -10.509], [-3.785, -2.185, -10.505], [-2.522, -1.456, -10.034], [-3.783, 0.724, -10.034], [-2.518, 2.911, -10.032], [-1.261, 0.728, -10.027], [-5.041, 2.902, -10.028], [-1.263, 5.089, -10.023], [-5.039, -1.453, -10.025], [-3.781, 0.729, -8.475], [-2.518, 2.908, -8.48], [-1.265, 0.728, -8.477], [-5.033, -1.459, -8.476], [-1.264, 5.081, -8.474], [-2.519, -1.451, -8.481], [-5.033, 2.907, -8.474], [-2.52, 1.457, -7.964], [-5.044, 1.452, -7.962], [-1.257, 3.628, -7.963], [-3.774, 3.636, -7.969], [-5.038, -2.914, -7.964], [-1.261, -0.726, -7.966], [-3.776, -0.728, -7.963], [-2.527, 1.456, -6.422], [-3.778, 3.634, -6.424], [-1.257, 3.63, -6.42], [-5.039, 1.452, -6.42], [-5.034, -2.911, -6.421], [-3.776, -0.724, -6.419], [-1.257, -0.726, -6.422], [-5.035, 0.0, -5.911], [-3.776, -2.18, -5.905], [-1.261, 2.174, -5.908], [-3.785, 2.18, -5.91], [-6.293, 2.179, -5.902], [-2.516, 4.36, -5.906], [-2.516, 0.003, -5.91], [-5.035, -0.006, -4.37], [-3.773, -2.179, -4.363], [-3.775, 2.182, -4.37], [-1.262, 2.181, -4.365], [-2.523, 4.361, -4.364], [-2.516, -0.003, -4.37], [0.001, -0.001, -4.361], [-5.034, -1.458, -3.853], [-1.257, 5.084, -3.857], [-3.776, 0.725, -3.858], [-5.032, 2.907, -3.854], [-1.259, 0.727, -3.855], [-2.519, 2.908, -3.852], [-2.518, -1.451, -3.848], [-5.036, -1.454, -2.313], [-1.259, 5.088, -2.313], [-3.777, 0.727, -2.313], [-5.036, 2.907, -2.313], [-1.259, 0.727, -2.313], [-2.518, 2.907, -2.313], [-2.518, -1.454, -2.313], [-3.777, -0.727, -1.799], [-5.036, 1.454, -1.799], [-2.518, 1.454, -1.799], [-3.777, 3.634, -1.799], [-5.036, -2.907, -1.799], [-1.259, 3.634, -1.799], [-1.259, -0.727, -1.799], [-3.777, -0.727, -0.257], [-5.036, 1.454, -0.257], [-2.518, 1.454, -0.257], [-3.777, 3.634, -0.257], [-5.036, -2.907, -0.257], [-1.259, 3.634, -0.257], [-1.259, -0.727, -0.257], [-2.518, 0.0, 0.257], [-3.777, 2.18, 0.257], [-1.259, 2.18, 0.257], [-2.518, 4.361, 0.257], [-3.777, -2.18, 0.257], [-5.036, 0.0, 0.257], [-1.259, 6.541, 0.257], [-2.518, 0.0, 1.799], [-3.777, 2.18, 1.799], [-1.259, 2.18, 1.799], [-2.518, 4.361, 1.799], [-3.777, -2.18, 1.799], [-5.036, 0.0, 1.799], [-1.259, 6.541, 1.799], [-1.259, 0.727, 2.313], [-2.518, 2.907, 2.313], [-5.036, -1.454, 2.313], [-1.259, 5.088, 2.313], [-2.518, -1.454, 2.313], [-3.777, 0.727, 2.313], [-5.036, 2.907, 2.313], [-1.261, 0.727, 3.854], [-2.513, 2.91, 3.854], [-5.032, -1.452, 3.856], [-1.256, 5.092, 3.858], [-2.515, -1.45, 3.854], [-3.776, 0.728, 3.853], [-5.033, 2.907, 3.853], [-3.774, -0.724, 4.368], [-5.032, 1.456, 4.37], [-2.518, 1.457, 4.362], [-5.034, -2.909, 4.363], [-1.255, 3.636, 4.366], [-3.773, 3.636, 4.361], [-1.257, -0.725, 4.368], [-1.253, 3.632, 5.909], [-5.036, -2.908, 5.907], [-3.776, -0.725, 5.912], [-2.517, 1.455, 5.904], [-1.257, -0.727, 5.91], [-5.032, 1.452, 5.914], [-3.774, 3.639, 5.905], [-2.512, 0.002, 6.422], [-5.036, -0.002, 6.428], [-3.778, -2.182, 6.42], [-2.51, 4.36, 6.415], [-6.294, 2.18, 6.417], [-3.773, 2.186, 6.421], [-1.257, 2.179, 6.42], [-2.521, -0.007, 7.974], [-3.778, -2.187, 7.972], [-5.032, -0.0, 7.979], [-3.775, 2.173, 7.969], [-2.52, 4.358, 7.97], [-6.296, 2.18, 7.973], [-1.257, 2.184, 7.978], [-5.03, -1.454, 8.458], [-1.26, 5.086, 8.45], [-3.774, 0.723, 8.458], [-1.264, 0.726, 8.451], [-5.031, 2.899, 8.447], [-2.52, -1.46, 8.459], [-2.523, 2.906, 8.454], [-3.769, 0.719, 9.563], [-2.524, -1.461, 9.568], [-5.029, 2.906, 9.557], [-5.038, -1.444, 9.58], [-1.256, 0.726, 9.576], [-2.516, 2.9, 9.573], [-1.276, 5.091, 9.575], [-1.094, 5.0, 11.753], [-4.248, -1.534, 11.747], [-3.553, 2.858, 11.742], [-1.68, 0.674, 11.745], [-4.542, -3.694, 13.058], [-3.908, 0.663, 12.996], [-1.385, 2.831, 13.165], [-2.009, -1.536, 13.057], [-1.009, 5.078, 14.699], [-1.776, 0.577, 14.699], [-4.133, -1.464, 14.686], [-3.663, 2.775, 14.692], [-1.4, 2.834, 16.384], [-3.911, 0.659, 16.239], [-1.872, -1.669, 16.344], [-4.676, -3.554, 16.299], [-4.078, -1.39, 17.867], [-1.877, 0.527, 17.866], [-0.922, 5.175, 17.869], [-3.764, 2.709, 17.868], [-1.424, 2.868, 19.304], [-3.913, 0.66, 19.514], [-1.898, -1.634, 19.435], [-4.678, -3.55, 19.394]]}}, {"contact_face": "(111)", "contact_strains_percent": [1.2, -5.9], "area_angstrom2": 32.9, "formula": "C120H12Ru14Ta12", "electron_barrier_eV": 4.41, "hole_barrier_eV": 0.89, "interface_energy_J_per_m2": 1.31, "k_mesh": [6, 4, 1], "largest_force_eV_per_angstrom": 0.292, "relaxation_settled": true, "thickest_mixed_layer_angstrom": 0.0, "contact_atoms": 26, "contact_atoms_over_3.6_angstrom_from_the_semiconductors": 22, "structure_from_the_learned_potential": {"lattice_angstrom": [[0.0, 4.361, 0.0], [-7.553, 0.0, 0.0], [-3.769, 0.713, 36.317]], "species": ["Ta", "Ta", "Ru", "Ru", "Ta", "Ta", "Ru", "Ru", "H", "H", "H", "H", "H", "H", "C", "C", "C", "C", "C", "C", "C", "C", "C", "C", "C", "C", "C", "C", "C", "C", "C", "C", "C", "C", "C", "C", "C", "C", "C", "C", "C", "C", "C", "C", "C", "C", "C", "C", "C", "C", "C", "C", "C", "C", "C", "C", "C", "C", "C", "C", "C", "C", "C", "C", "C", "C", "C", "C", "C", "C", "C", "C", "C", "C", "C", "C", "C", "C", "C", "C", "C", "C", "C", "C", "C", "C", "C", "C", "C", "C", "C", "C", "C", "C", "C", "C", "C", "C", "C", "C", "C", "C", "C", "C", "C", "C", "C", "C", "C", "C", "C", "C", "C", "C", "C", "C", "C", "C", "C", "C", "C", "C", "C", "C", "C", "C", "C", "C", "C", "C", "C", "C", "C", "C", "H", "H", "H", "H", "H", "H", "Ru", "Ru", "Ta", "Ta", "Ru", "Ru", "Ta", "Ta", "Ru", "Ru", "Ta", "Ta", "Ru", "Ru", "Ta", "Ta", "Ru", "Ru"], "cartesian_positions_angstrom": [[-2.516, 0.008, -16.34], [-6.292, 2.189, -16.34], [-5.034, 0.006, -15.559], [-1.258, 2.186, -15.559], [-0.0, 0.006, -14.469], [-3.777, 2.187, -14.469], [-2.517, 0.006, -13.883], [-6.294, 2.186, -13.884], [-2.513, 0.008, -11.626], [-6.289, 2.184, -11.629], [-1.254, 2.189, -11.609], [-5.036, 0.004, -11.617], [0.003, 0.007, -11.608], [-3.774, 2.186, -11.603], [-1.253, 2.183, -10.508], [-2.517, 0.004, -10.503], [-5.033, 0.002, -10.516], [-6.29, 2.18, -10.506], [-3.776, 2.183, -10.498], [0.005, 0.004, -10.502], [-5.034, 2.911, -10.026], [-2.514, 2.908, -10.027], [-6.288, 0.727, -10.025], [-3.777, 0.729, -10.022], [0.006, 2.911, -10.026], [-1.254, 0.728, -10.026], [-5.035, 2.911, -8.478], [-2.516, 2.91, -8.479], [-6.292, 0.73, -8.478], [-3.774, 0.727, -8.475], [-7.555, 2.905, -8.478], [-1.261, 0.727, -8.478], [-2.517, 1.458, -7.964], [-3.775, 3.634, -7.966], [-1.259, 3.634, -7.965], [-5.033, 1.458, -7.966], [-7.554, 1.452, -7.964], [-6.297, 3.634, -7.968], [-3.772, 3.641, -6.423], [-2.518, 1.458, -6.42], [-5.03, 1.451, -6.423], [-1.259, 3.635, -6.422], [0.001, 1.453, -6.422], [-6.294, 3.629, -6.424], [-3.776, 2.187, -5.911], [-1.257, 2.182, -5.908], [0.002, -0.001, -5.909], [-2.514, 4.366, -5.905], [-6.29, 2.175, -5.911], [-5.037, -0.002, -5.909], [-3.779, 2.18, -4.37], [-2.52, 4.362, -4.367], [-1.262, 2.179, -4.368], [-5.038, -0.001, -4.369], [-6.294, 2.179, -4.373], [-7.552, -0.004, -4.368], [-3.779, 0.726, -3.855], [-5.038, 2.906, -3.855], [-1.258, 0.724, -3.855], [-2.52, 2.908, -3.855], [-6.296, 0.727, -3.855], [-7.553, 2.902, -3.855], [-3.777, 0.727, -2.313], [-5.036, 2.907, -2.313], [-1.259, 0.727, -2.313], [-2.518, 2.907, -2.313], [-6.294, 0.727, -2.313], [-7.553, 2.907, -2.313], [-2.518, 1.454, -1.799], [-3.777, 3.634, -1.799], [0.0, 1.454, -1.799], [-1.259, 3.634, -1.799], [-5.036, 1.454, -1.799], [-6.294, 3.634, -1.799], [-2.518, 1.454, -0.257], [-3.777, 3.634, -0.257], [0.0, 1.454, -0.257], [-1.259, 3.634, -0.257], [-5.036, 1.454, -0.257], [-6.294, 3.634, -0.257], [-1.259, 2.18, 0.257], [-2.518, 4.361, 0.257], [-6.294, 2.18, 0.257], [0.0, 4.361, 0.257], [-3.777, 2.18, 0.257], [-5.036, 4.361, 0.257], [-1.259, 2.18, 1.799], [-2.518, 4.361, 1.799], [-6.294, 2.18, 1.799], [0.0, 4.361, 1.799], [-3.777, 2.18, 1.799], [-5.036, 4.361, 1.799], [0.0, 2.907, 2.313], [-1.259, 0.727, 2.313], [-5.036, 2.907, 2.313], [-6.294, 0.727, 2.313], [-2.518, 2.907, 2.313], [-3.777, 0.727, 2.313], [-0.001, 2.911, 3.853], [-1.258, 0.729, 3.854], [-5.034, 2.905, 3.855], [-6.295, 0.728, 3.853], [-2.52, 2.908, 3.855], [-3.776, 0.726, 3.855], [-6.292, 3.634, 4.363], [0.0, 1.457, 4.363], [-1.262, 3.636, 4.364], [-5.035, 1.452, 4.368], [-2.518, 1.454, 4.368], [-3.778, 3.634, 4.371], [-7.551, 1.452, 5.903], [-1.259, 3.633, 5.906], [-6.297, 3.633, 5.905], [-5.037, 1.46, 5.909], [-2.512, 1.453, 5.912], [-3.782, 3.632, 5.914], [-5.041, 0.006, 6.421], [-1.252, 2.182, 6.422], [-3.772, 2.177, 6.424], [-6.298, 2.18, 6.424], [-0.001, 0.0, 6.425], [-2.519, 4.358, 6.42], [-5.031, 4.356, 7.973], [-1.263, 2.181, 7.973], [-6.294, 2.177, 7.975], [-3.775, 2.179, 7.974], [-2.514, 0.002, 7.97], [-7.555, 4.359, 7.974], [-6.293, 0.721, 8.451], [-2.521, 2.911, 8.454], [-5.034, 2.902, 8.446], [-1.258, 0.727, 8.444], [0.0, 2.905, 8.456], [-3.773, 0.726, 8.456], [-5.034, 2.906, 9.551], [-1.252, 0.724, 9.548], [0.003, 2.891, 9.558], [-3.768, 0.729, 9.556], [-6.292, 0.717, 9.572], [-2.52, 2.912, 9.575], [-6.298, 0.719, 11.834], [-2.522, 2.9, 11.834], [-5.036, 2.9, 12.418], [-1.26, 0.72, 12.418], [-3.776, 0.721, 13.505], [-7.553, 2.901, 13.504], [-6.292, 0.722, 14.291], [-2.515, 2.902, 14.291], [-5.033, 2.902, 15.257], [-1.256, 0.721, 15.257], [-7.549, 2.901, 16.21], [-3.772, 0.721, 16.21], [-6.289, 0.722, 17.134], [-2.512, 2.902, 17.134], [-1.251, 0.72, 18.054], [-5.028, 2.901, 18.055], [-7.544, 2.901, 19.01], [-3.768, 0.72, 19.01]]}, "structure_relaxed_in_r2scan": {"lattice_angstrom": [[0.0, 4.361, 0.0], [-7.553, 0.0, 0.0], [-3.737, 0.713, 36.424]], "species": ["Ta", "Ta", "Ru", "Ru", "Ta", "Ta", "Ru", "Ru", "H", "H", "H", "H", "H", "H", "C", "C", "C", "C", "C", "C", "C", "C", "C", "C", "C", "C", "C", "C", "C", "C", "C", "C", "C", "C", "C", "C", "C", "C", "C", "C", "C", "C", "C", "C", "C", "C", "C", "C", "C", "C", "C", "C", "C", "C", "C", "C", "C", "C", "C", "C", "C", "C", "C", "C", "C", "C", "C", "C", "C", "C", "C", "C", "C", "C", "C", "C", "C", "C", "C", "C", "C", "C", "C", "C", "C", "C", "C", "C", "C", "C", "C", "C", "C", "C", "C", "C", "C", "C", "C", "C", "C", "C", "C", "C", "C", "C", "C", "C", "C", "C", "C", "C", "C", "C", "C", "C", "C", "C", "C", "C", "C", "C", "C", "C", "C", "C", "C", "C", "C", "C", "C", "C", "C", "C", "H", "H", "H", "H", "H", "H", "Ru", "Ru", "Ta", "Ta", "Ru", "Ru", "Ta", "Ta", "Ru", "Ru", "Ta", "Ta", "Ru", "Ru", "Ta", "Ta", "Ru", "Ru"], "cartesian_positions_angstrom": [[-2.52, 0.008, -16.414], [-6.297, 2.189, -16.414], [-5.033, 0.008, -15.615], [-1.256, 2.188, -15.615], [0.002, 0.008, -14.508], [-3.774, 2.188, -14.508], [-2.515, 0.008, -13.95], [-6.291, 2.188, -13.95], [-2.517, 0.003, -11.628], [-6.295, 2.182, -11.625], [-1.258, 2.18, -11.622], [-5.035, 0.001, -11.617], [0.0, 0.004, -11.617], [-3.775, 2.182, -11.619], [-1.258, 2.18, -10.519], [-2.519, -0.001, -10.505], [-5.033, -0.001, -10.514], [-6.296, 2.182, -10.502], [-3.774, 2.183, -10.511], [0.0, 0.001, -10.509], [-5.033, 2.907, -10.029], [-2.515, 2.905, -10.028], [-6.293, 0.725, -10.032], [-3.777, 0.73, -10.031], [-0.003, 2.91, -10.028], [-1.259, 0.727, -10.032], [-5.038, 2.904, -8.477], [-2.518, 2.913, -8.476], [-6.294, 0.73, -8.48], [-3.773, 0.723, -8.479], [-7.55, 2.906, -8.476], [-1.263, 0.726, -8.48], [-2.519, 1.458, -7.967], [-3.78, 3.632, -7.966], [-1.256, 3.634, -7.968], [-5.032, 1.451, -7.966], [-7.556, 1.452, -7.965], [-6.293, 3.637, -7.966], [-3.777, 3.632, -6.422], [-2.519, 1.453, -6.423], [-5.035, 1.455, -6.423], [-1.255, 3.631, -6.424], [0.002, 1.46, -6.421], [-6.296, 3.634, -6.422], [-3.776, 2.179, -5.909], [-1.261, 2.178, -5.91], [-0.001, 0.005, -5.91], [-2.515, 4.359, -5.914], [-6.291, 2.182, -5.906], [-5.035, 0.001, -5.911], [-3.775, 2.18, -4.367], [-2.518, 4.362, -4.372], [-1.259, 2.18, -4.369], [-5.035, -0.0, -4.369], [-6.296, 2.18, -4.365], [-7.554, 0.002, -4.368], [-3.776, 0.726, -3.855], [-5.035, 2.907, -3.855], [-1.261, 0.727, -3.855], [-2.516, 2.909, -3.855], [-6.294, 0.726, -3.854], [-7.554, 2.909, -3.854], [-3.777, 0.727, -2.313], [-5.036, 2.907, -2.313], [-1.259, 0.727, -2.313], [-2.518, 2.907, -2.313], [-6.294, 0.727, -2.313], [-7.553, 2.907, -2.313], [-2.518, 1.454, -1.799], [-3.777, 3.634, -1.799], [0.0, 1.454, -1.799], [-1.259, 3.634, -1.799], [-5.036, 1.454, -1.799], [-6.294, 3.634, -1.799], [-2.518, 1.454, -0.257], [-3.777, 3.634, -0.257], [0.0, 1.454, -0.257], [-1.259, 3.634, -0.257], [-5.036, 1.454, -0.257], [-6.294, 3.634, -0.257], [-1.259, 2.18, 0.257], [-2.518, 4.361, 0.257], [-6.294, 2.18, 0.257], [0.0, 4.361, 0.257], [-3.777, 2.18, 0.257], [-5.036, 4.361, 0.257], [-1.259, 2.18, 1.799], [-2.518, 4.361, 1.799], [-6.294, 2.18, 1.799], [0.0, 4.361, 1.799], [-3.777, 2.18, 1.799], [-5.036, 4.361, 1.799], [0.0, 2.907, 2.313], [-1.259, 0.727, 2.313], [-5.036, 2.907, 2.313], [-6.294, 0.727, 2.313], [-2.518, 2.907, 2.313], [-3.777, 0.727, 2.313], [-0.001, 2.906, 3.854], [-1.258, 0.724, 3.855], [-5.036, 2.908, 3.854], [-6.295, 0.726, 3.855], [-2.516, 2.907, 3.854], [-3.776, 0.727, 3.856], [-6.295, 3.633, 4.365], [-0.001, 1.454, 4.367], [-1.258, 3.632, 4.369], [-5.036, 1.455, 4.366], [-2.516, 1.454, 4.368], [-3.776, 3.632, 4.363], [-7.555, 1.452, 5.91], [-1.262, 3.637, 5.913], [-6.291, 3.633, 5.909], [-5.035, 1.453, 5.909], [-2.517, 1.454, 5.911], [-3.775, 3.629, 5.906], [-5.032, -0.0, 6.423], [-1.26, 2.182, 6.422], [-3.776, 2.178, 6.422], [-6.295, 2.177, 6.419], [0.002, -0.001, 6.424], [-2.522, 4.362, 6.426], [-5.036, 4.364, 7.976], [-1.258, 2.178, 7.974], [-6.289, 2.182, 7.972], [-3.781, 2.177, 7.973], [-2.517, -0.001, 7.978], [-7.554, 4.359, 7.976], [-6.296, 0.728, 8.451], [-2.521, 2.904, 8.449], [-5.034, 2.911, 8.454], [-1.258, 0.725, 8.45], [0.002, 2.905, 8.456], [-3.775, 0.726, 8.46], [-5.034, 2.914, 9.561], [-1.257, 0.723, 9.557], [0.002, 2.902, 9.559], [-3.774, 0.723, 9.563], [-6.296, 0.726, 9.574], [-2.518, 2.906, 9.572], [-6.307, 0.72, 11.888], [-2.53, 2.9, 11.888], [-5.046, 2.901, 12.447], [-1.27, 0.72, 12.447], [-3.787, 0.721, 13.551], [-7.563, 2.901, 13.551], [-6.298, 0.721, 14.353], [-2.522, 2.902, 14.353], [-5.039, 2.901, 15.264], [-1.262, 0.721, 15.264], [-7.549, 2.902, 16.276], [-3.772, 0.721, 16.276], [-6.279, 0.721, 17.182], [-2.502, 2.902, 17.182], [-1.232, 0.721, 18.084], [-5.008, 2.902, 18.084], [-7.518, 2.902, 19.098], [-3.742, 0.721, 19.098]]}}], "notes_on_the_results": {"notes": ["the search could add or remove atoms at the chemical potentials given, as if from a reservoir, and the interface energy includes what that gained; had the two crystals been their only source, with pure elements left over, the same cells would give 1.42 J/m², or less if those elements reacted in turn", "the learned potential has this contact's own cell up to 4% from r²SCAN's, so its choice of cells, and the strain energy that the interface energy rests on, are less sure"]}, "run_times": ["structure search with the learned potential PET-MAD, 4 runs (137 to 218 atoms): 942 to 1,695 s each on 16 vCPUs (AMD EPYC).", "r²SCAN relaxation in our DFT code, 4 runs (137 to 218 atoms): 197 to 949 s each on 16 vCPUs (Intel Xeon).", "r²SCAN single point in our DFT code, 4 runs (137 to 218 atoms): 351 to 1,054 s each on 16 vCPUs (AMD EPYC, Intel Xeon)."]}